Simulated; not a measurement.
{"formula": "NaBaSbS3", "space_group": "P2_1/c", "property": "band gap", "method": {"name": "HSE06, without phonons or spin–orbit coupling, but for the values that name the coupling", "program": "dft", "known_error": "In our tests on 150 semiconductors to which it gave 1 to 4 eV, HSE06 missed the measured gap by 0.3 eV on average, and was up to about 1 eV too narrow in ionic ones."}, "notes": ["The change that spin–orbit coupling makes to the gap is from HSE06 made self-consistent with it.", "In our tests on 16 gaps under 4 eV, HSE06 with the coupling was 0.2 eV narrower than measured on average, and it can be 1 eV narrower in an ionic crystal.", "Coordinates of k are in the reciprocal axes of the conventional cell."], "structure": {"cell": {"a": 6.059, "b": 14.215, "c": 7.785, "beta": 105.29}, "sites": [["Na", "4e", 0.2471, 0.2098, 0.0674], ["Ba", "4e", 0.3319, 0.5816, 0.7266], ["Sb", "4e", 0.127, 0.5976, 0.1656], ["S", "4e", 0.1946, 0.0421, 0.8581], ["S", "4e", 0.2414, 0.7175, 0.3924], ["S", "4e", 0.2866, 0.1199, 0.3901]], "relaxed_in": "r²SCAN+rVV10", "starting_structure": "a measured one from the Crystallography Open Database"}, "values": {"band_gap_eV": 2.74, "gap_type": "direct", "valence_top_at": "zone-boundary point k = (0.5, 0, 0)", "conduction_bottom_at": "zone-boundary point k = (0.5, 0, 0)", "least_direct_gap_eV": 2.74, "band_gap_with_spin_orbit_eV": 2.68, "least_direct_gap_with_spin_orbit_eV": 2.68}, "ground_state": {"method": "r²SCAN+rVV10", "program": "dft", "energy_above_hull_meV_per_atom": 0, "band_gap_eV": 2.29, "band_gap_with_spin_orbit_eV": 2.22, "magnetic_order": "none"}, "run_times": {"this_property": ["HSE06 single point with band energies (24 atoms, 18 k-points, bands at 6 k-points): 35 s on 32 vCPUs (AMD EPYC).", "HSE06 single point with band energies (24 atoms, 6 k-points, bands at 1 k-point): 15 s on 16 vCPUs (AMD EPYC).", "HSE06+SOC single point with band energies (24 atoms, 6 k-points, bands at 1 k-point): 2.1 min on 32 vCPUs (AMD EPYC).", "Together these used 91 vCPU-minutes."]}}